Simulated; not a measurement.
{"formula": "Ag2CrO2(PO4)", "space_group": "C2/m", "property": "refractive index and optical absorption", "method": {"name": "r²SCAN+U by independent particles, moved to HSE06's gap, without excitons, local fields, phonons or spin–orbit coupling", "program": "dft", "known_error": "We have no test on magnets, and in our tests on 54 other crystals with direct gaps over 1.2 eV, it missed the refractive index measured below the gap by 3% on average."}, "notes": ["HSE06 can hold up moments and open a false gap in a compound that is really a metal, as many with one d electron or a mixed valence are.", "The onsets share the error of HSE06's gap. In our tests on 44 magnetic insulators of 3d metals, HSE06 missed the measured gap, mostly an edge of absorption, by 0.7 eV on average, and was usually too wide.", "The remaining notes are on the crystal's structure and ground state.", "r²SCAN+U can choose the wrong magnetic order, or give one to a crystal that really has none."], "caution": "Some of these results are doubtful; see the notes after them.", "values": {"refractive_index_at_long_wavelengths": 2.25, "electronic_permittivity": 5.09, "refractive_index_at_589_nm": 2.65, "refractive_index_at_589_nm_by_polarisation": {"along b": 2.33, "at 17° from c": 2.4, "at 15° from a": 3.14}, "birefringence_at_long_wavelengths": 0.37, "birefringence_at_589_nm": 0.808, "abbe_number": null, "onset_of_direct_absorption_at_1_per_μm_eV": 1.98, "onset_above_band_gap_eV": 0.22, "onset_of_direct_absorption_at_10_per_μm_eV": 2.22, "direct_absorption_at_589_nm_per_μm": 9.5, "efficiency_of_an_ideal_solar_cell_0.5_μm_thick_by_direct_absorption_percent": 20.3}, "structure": {"cell": {"a": 12.204, "b": 6.321, "c": 6.329, "beta": 91.32}, "sites": [["Ag", "8j", 0.1041, 0.2545, 0.1261], ["Cr", "4i", 0.1185, 0, 0.5791], ["P", "4i", 0.3458, 0, 0.3435], ["O", "4i", 0.0094, 0, 0.3038], ["O", "4i", 0.2123, 0, 0.7586], ["O", "4i", 0.2184, 0, 0.3237], ["O", "4i", 0.3937, 0, 0.1218], ["O", "8j", 0.116, 0.3044, 0.532]], "relaxed_in": "r²SCAN+U (U = 1 eV on Cr)", "starting_structure": "a calculated one from the Open Quantum Materials Database"}, "ground_state": {"method": "r²SCAN+U", "program": "dft", "energy_above_hull_meV_per_atom": 61, "magnetic_order": "ferromagnetic", "kind_of_order_is_decided_in_this_method": false}, "notes_on_the_results": {"notes": ["Every transition is moved up by 1.28 eV, which makes the least direct gap 1.92 eV, as in HSE06. The band gap in HSE06 is 1.76 eV, and without phonons nothing is absorbed between the two.", "The transition across r²SCAN+U's least direct gap, at Γ, is forbidden or nearly so: its Kane energy 2|p|²/m is under 0.01 eV. No transition at that point up to 3.0 eV higher has a mean Kane energy of 1 eV.", "Some polarisation reaches 1 per μm at 1.96 eV, and at 2.08 eV all of them do, a spread of 0.12 eV. The first polarisation lies at 42° from a and the last along b, 90° apart.", "Up to 9 eV, the mean ε₂, smoothed by 0.1 eV, has peaks of 3.2 at 2.3 eV, 3.0 at 4.0 eV and 3.8 at 6.8 eV.", "Light of 589 nm lies above the direct gap, so the index there is the real part of a complex one, which we haven't tested and which can change fast with the wavelength. The mean index doesn't rise from 656 nm to 486, where it is 2.56 and 2.24, so it has no Abbe number.", "The mean indices, the absorption, its onsets and the efficiency are from n and k averaged over the three principal polarisations, whose permittivities are the eigenvalues of the complex tensor. The electronic permittivity is the mean of those eigenvalues in the static limit, and so needn't be the mean index squared. At 589 nm the three polarisations have indices of 2.33, 2.56 and 3.07, and coefficients 4πk/λ of 1.0, 3.5 and 24 per μm. The principal polarisations aren't all linear here, so their indices differ from those of linear ones, which give the birefringence. The onsets that are given for single polarisations are for linear ones, which needn't be these. Where the polarisations differ much, a real film or powder can be far from their mean, depending on its grains' size and orientation.", "Sunlight (AM1.5G) offers 20.6 mA/cm² above the band gap of 1.76 eV, of which a film 500 nm thick on a mirror, with no reflection at its front, absorbs 15.2 by direct transitions. With only the radiative loss of a perfect absorber with that gap, a film's efficiency would be 20.3%. That is as uncertain as the absorption near the edge.", "The shift exceeds the gap that it corrects, so the strength of the absorption near the edge is uncertain. Where that absorption is strong, the index is uncertain too, even at long wavelengths. In a magnet one shift for all transitions is crude, and those within an ion's own shell, which colour many such crystals, are missing.", "The remaining notes are on the crystal's structure and ground state.", "The magnetic order is undecided, since the lowest states are too close to rank with confidence.", "The gap depends on the order: in r²SCAN+U and on the same k-points, another state, with opposed spins and no net moment, has a gap that is 0.25 eV wider.", "In our tests on oxides of tetravalent or pentavalent Cr, so narrow a gap in r²SCAN with a U was typically a quarter of HSE06's. So it may be several times too narrow, though the only one that we could set against measurement was too wide."]}, "run_times": {"this_property": ["HSE06 single point with band energies (20 atoms, 36 k-points, bands at 4 k-points, spin-polarised): 73 s on 16 vCPUs (AMD EPYC).", "r²SCAN+U single point with independent-particle optics, 2 runs (20 atoms, 180 k-points, spin-polarised): 56 s (1 k-point for the optics, 36 empty bands) and 19 min (66 empty bands, k·p interpolation between the k-points) on 16 vCPUs (AMD EPYC).", "Together these used 5.6 vCPU-hours."]}}